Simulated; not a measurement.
{"formula": "La3NiCu", "space_group": "C2/m", "property": "Bader charges", "method": {"name": "r²SCAN, with Bader's analysis of the density", "program": "our DFT code", "known_error": "In our tests on over 100 crystals, our DFT code's and VASP's mean charges of an element differed by 0.01 e in the median, and by about 0.3 e at most, in perchlorates, where our DFT code's match a calculation with all the electrons."}, "notes": ["Sites are numbered by element in the order of the structure's list, and are given only where an element's atoms differ by 0.05 e or more.", "A Bader charge is not an oxidation state: in a salt it's usually smaller, and in an alloy it also counts how the atoms share the space.", "Our own script averages the atoms' charges, and gives any maximum of the density on a bond between two like atoms of a non-metal or metalloid to those atoms.", "Electrons between the atoms, as in an electride, count as an atom's unless the density has a maximum there."], "caution": "The crystal's structure or ground state is in some doubt; see the notes after the results.", "values": {"mean_charges_e": {"La": 0.89, "Ni": -1.41, "Cu": -1.25}, "charges_of_unlike_sites_e": {"La1": 0.72, "La2": 0.97, "La3": 0.97}, "mean_basin_volumes_Å3": {"La": 28.6, "Ni": 23.7, "Cu": 25.8}}, "structure": {"cell": {"a": 11.017, "b": 6.771, "c": 7.788, "beta": 111.18}, "sites": [["La", "4i", 0.0078, 0, 0.2382], ["La", "4i", 0.3128, 0, 0.1461], ["La", "4i", 0.3145, 0, 0.6703], ["Ni", "4g", 0, 0.3096, 0], ["Cu", "4h", 0, 0.314, 0.5]], "relaxed_in": "r²SCAN", "starting_structure": "a calculated one from the Alexandria database"}, "ground_state": {"method": "r²SCAN", "program": "our DFT code", "energy_above_hull_meV_per_atom": 47, "magnetic_order": "ferromagnetic", "kind_of_order_is_decided_in_this_method": false}, "notes_on_the_results": {"notes": ["The remaining notes are on the crystal's structure and ground state.", "The magnetic order is undecided, since the lowest states are too close to rank with confidence. DFT often gives a metal weak moments that the real one lacks, so this one's may not be real."]}, "run_times": {"this_property": ["Our DFT code, r²SCAN single point with Bader charges (10 atoms, 360 k-points, spin-polarised): 1.7 min on 16 vCPUs (AMD EPYC)."]}}